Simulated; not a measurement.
{"formula": "Li4Nb3V3Sb2O16", "space_group": "Cm", "property": "band gap", "method": {"name": "HSE06, without phonons or spin–orbit coupling", "program": "dft", "known_error": "In our tests on seven magnetic oxides of Ti or V, HSE06's gap was 0.9 to 2.2 eV wider than the measured one."}, "notes": ["The least direct gap is taken within one spin.", "Spin–orbit coupling, which is left out, may change this gap.", "An atomic sphere holds only a third to three quarters of a 4d or 5d ion's spin.", "Coordinates of k are in the reciprocal axes of the conventional cell.", "The remaining notes are on the crystal's structure and ground state.", "r²SCAN+U can choose the wrong magnetic order, or give one to a crystal that really has none."], "caution": "Some of these results are doubtful; see the notes after them.", "values": {"band_gap_eV": 1.7, "gap_type": "between opposite spins", "valence_top_at": "zone-boundary point k = (0.5, 0.5, 0)", "conduction_bottom_at": "zone-boundary point k = (1, 0, 0)", "least_direct_gap_eV": 1.8, "least_direct_gap_at": "zone-boundary point k = (1, 0, 0)", "band_gap_with_spin_orbit_eV": null, "sizes_of_the_largest_moments_within_atomic_spheres_μB": {"V": 2.01, "Nb": 0.14}}, "structure": {"cell": {"a": 10.395, "b": 6.008, "c": 10.673, "beta": 90.88}, "sites": [["Li", "2a", 0, 0, 0], ["Li", "2a", 0.0014, 0, 0.498], ["Li", "2a", 0.3343, 0, 0.0902], ["Li", "2a", 0.6634, 0, 0.606], ["Nb", "2a", 0.1767, 0, 0.7658], ["Nb", "4b", 0.0974, 0.2666, 0.2692], ["V", "2a", 0.8311, 0, 0.2794], ["V", "4b", 0.4189, 0.2407, 0.7766], ["Sb", "2a", 0.3451, 0, 0.4759], ["Sb", "2a", 0.6733, 0, 0.9706], ["O", "2a", 0.0036, 0, 0.1814], ["O", "2a", 0.0069, 0, 0.6787], ["O", "2a", 0.1618, 0, 0.3866], ["O", "2a", 0.3257, 0, 0.8852], ["O", "2a", 0.4918, 0, 0.6827], ["O", "2a", 0.5059, 0, 0.1655], ["O", "2a", 0.6658, 0, 0.3957], ["O", "2a", 0.8454, 0, 0.8808], ["O", "4b", 0.0799, 0.233, 0.886], ["O", "4b", 0.2434, 0.2459, 0.1705], ["O", "4b", 0.2523, 0.239, 0.6772], ["O", "4b", 0.4292, 0.2573, 0.3859]], "relaxed_in": "r²SCAN+U (U = 1 eV on V)", "starting_structure": "a calculated one from the Materials Project"}, "ground_state": {"method": "r²SCAN+U", "program": "dft", "energy_above_hull_meV_per_atom": 134, "band_gap_eV": 0.89, "band_gap_with_spin_orbit_eV": 0.89, "magnetic_order": "ferrimagnetic", "kind_of_order_is_decided_in_this_method": false}, "notes_on_the_results": {"notes": ["The valence top is in the minority spin, and the conduction bottom in the other.", "HSE06 can hold up moments and open a false gap in a compound of a 4d or 5d metal that is really a metal, as many ruthenates and molybdates are.", "HSE06 with spin–orbit coupling isn't set up here for magnets. The change that the coupling makes in r²SCAN+U would leave a gap of 1.70 eV, but what it does to this partly filled shell there needn't hold in HSE06.", "The remaining notes are on the crystal's structure and ground state.", "Started from a learned potential's guess instead, DFT relaxes the crystal into another form, with space group Cm and 12.16 Å³ per atom, which is 9 meV per atom lower, and which the energy above the hull doesn't count.", "The magnetic order is undecided, since most of the net moment is that of V spins, alone or in chains or layers, on which the other spins' couplings largely cancel, and no order was obtained that differs only in that these alternate."]}, "run_times": {"this_property": ["HSE06 single point with band energies (28 atoms, 24 k-points, bands at 7 k-points, spin-polarised): 9.0 min on 16 vCPUs (AMD EPYC)."]}}